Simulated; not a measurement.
{"formula": "CdGaPS", "space_group": "R3m", "property": "lattice thermal conductivity", "of": {"temperature_K": 600}, "method": {"name": "the phonons' Boltzmann equation with three-phonon, four-phonon and isotope scattering, and wave-like tunnelling between branches, on forces from r²SCAN", "program": "The DFT code, phono3py 4.13 and FourPhonon 1.3, with our own scripts for the force constants", "known_error": "In our test of r²SCAN near 300 K on 44 crystals that are bonded in three dimensions, it lay typically 13% above single crystals' measured values and 50% above polycrystals', and one in ten was off by a factor of 2."}, "notes": ["The crystal is taken as perfectly ordered, and any mixing of its elements on one kind of site, as in a solid solution, would usually lower the conductivity, and greatly if their masses differ widely.", "The conductivity is a mean over directions, for the perfect lattice as it is at 0 K, whether or not that survives to this temperature.", "The force constants were fitted to the forces in 150 randomly displaced supercells, with Born charges found by perturbation theory with r²SCAN.", "The strongest bonds set the cubic forces' share, which says little of a loosely held atom.", "The carriers' medians are weighted by the heat that each mode carries, and that of the free path needn't be the product of the other two. These medians follow whichever modes still carry the heat, so more scattering can raise them.", "Branches are counted from the lowest at each wavevector.", "The phonons' mesh has 3,969 wavevectors, and a listed mode's share of the heat is that of all its equivalent wavevectors together. The modes nearest Γ also stand for the longer waves that the mesh misses, so their shares, and those of the lowest frequencies, depend on the mesh. The four-phonon rates are sampled at random, so the lifetime and share of a mode that is scattered mostly that way can be far off.", "Tunnelling between branches is in the conductivity, and is left out of the shares of the heat and of the medians.", "The grains' walls are taken to scatter every phonon. The values by axis within one grain have the bulk crystal's tunnelling.", "Wavevectors q are in the reciprocal axes of the conventional cell.", "The remaining notes are on the crystal's structure and ground state.", "The gap in r²SCAN is typically 20 to 30% too narrow, by our tests."], "structure": {"cell": {"a": 3.949, "c": 19.997}, "sites": [["Cd", "3a", 0, 0, 0], ["Ga", "3a", 0, 0, 0.4949], ["P", "3a", 0, 0, 0.1261], ["S", "3a", 0, 0, 0.6112]], "relaxed_in": "r²SCAN", "starting_structure": "a calculated one, made by putting other elements into a structure from the Materials Project or the Crystallography Open Database and relaxing it with the learned potential PET-OMat"}, "values": {"conductivity_W_per_m_K": 8.0, "conductivity_by_axis_W_per_m_K": {"a": 8.7, "b": 8.7, "c": 6.7}, "isotopically_pure_conductivity_W_per_m_K": 8.2, "conductivity_in_100_nm_grains_W_per_m_K": 4.6, "conductivity_by_axis_within_one_100_nm_grain_W_per_m_K": {"a": 5.2, "b": 5.2, "c": 3.2}, "frequency_below_which_heat_is_carried_in_100_nm_grains_cm-1": {"50%": 71, "90%": 130}, "percent_of_heat_by_the_lowest_three_branches_in_100_nm_grains": 57, "lattice_thermal_diffusivity_mm2_per_s": 4.5, "isochoric_heat_capacity_MJ_per_m3_K": 1.79, "heat_carriers": {"median_free_path_nm": 52, "median_speed_km_per_s": 2.4, "median_lifetime_ps": 23, "percent_of_heat_capacity_that_carries_half_the_heat": 1.3}, "frequency_below_which_heat_is_carried_cm-1": {"50%": 48, "90%": 114}, "percent_of_heat_by_frequency_cm-1": {"0 to 20": 12, "20 to 40": 30, "40 to 60": 17, "60 to 80": 15, "80 to 100": 10, "100 to 120": 8, "120 to 140": 3, "over 140": 5}, "percent_of_heat_by_branch": {"1": 20, "2": 28, "3": 23, "4": 13, "5": 11, "6": 2, "7 to 12": 1}, "modes_that_carry_the_most_heat": [{"branch": 2, "at": "q = (1/21, 0, 0)", "equivalent_wavevectors": 6, "frequency_cm-1": 13, "speed_km_per_s": 2.8, "lifetime_ps": 420, "percent_of_heat": 4.5}, {"branch": 3, "at": "q = (1/21, 0, 0)", "equivalent_wavevectors": 6, "frequency_cm-1": 24, "speed_km_per_s": 5.0, "lifetime_ps": 130, "percent_of_heat": 4.4}, {"branch": 1, "at": "q = (1/21, 0, 0)", "equivalent_wavevectors": 6, "frequency_cm-1": 12, "speed_km_per_s": 2.7, "lifetime_ps": 350, "percent_of_heat": 3.7}, {"branch": 3, "at": "q = (1/21, 0, 1/3)", "equivalent_wavevectors": 6, "frequency_cm-1": 36, "speed_km_per_s": 5.0, "lifetime_ps": 59, "percent_of_heat": 2.2}, {"branch": 3, "at": "q = (0, 1/21, 1/3)", "equivalent_wavevectors": 6, "frequency_cm-1": 37, "speed_km_per_s": 4.9, "lifetime_ps": 57, "percent_of_heat": 2.0}, {"branch": 1, "at": "q = (1/21, 0, 1/3)", "equivalent_wavevectors": 6, "frequency_cm-1": 20, "speed_km_per_s": 2.7, "lifetime_ps": 160, "percent_of_heat": 1.8}, {"branch": 2, "at": "q = (1/21, 0, 1/3)", "equivalent_wavevectors": 6, "frequency_cm-1": 21, "speed_km_per_s": 2.7, "lifetime_ps": 150, "percent_of_heat": 1.7}, {"branch": 3, "at": "q = (0, 0, 1/3)", "equivalent_wavevectors": 2, "frequency_cm-1": 32, "speed_km_per_s": 5.7, "lifetime_ps": 72, "percent_of_heat": 1.6}], "heat_capacity_weighted_anharmonic_linewidth_percent_of_frequency": 1.8, "cubic_forces_at_classical_thermal_displacements_percent_of_harmonic": 26, "four_phonon_percent_of_heat_carrying_phonons_scattering": 27, "tunnelling_percent_of_conductivity": 1}, "ground_state": {"method": "r²SCAN", "program": "dft", "energy_above_hull_meV_per_atom": 39, "magnetic_order": "none"}, "notes_on_the_results": {"notes": ["The conductivity would be 44% higher without four-phonon scattering, and 2% lower in the relaxation-time approximation.", "Our own correction for the longest sound waves, which phono3py's mesh samples poorly, gives 11% of the conductivity.", "By the fitted force constants, the lowest optical mode at Γ is 59 cm⁻¹, moving the atoms mostly perpendicular to c, with 42% of its kinetic energy on Ga, 37% on Cd and 17% on P; and the lowest mode of the waves that double the cell, at q = (0, 0, 3/2), is 42 cm⁻¹, moving the atoms mostly perpendicular to c, with 72% of its kinetic energy on Cd and 15% on S.", "A separate calculation of its harmonic spectrum, by frozen waves, found no imaginary mode at its own wavevectors."]}, "run_times": {"this_property": ["Drawing of randomly displaced supercells: 1 s on 4 vCPUs (AMD EPYC).", "r²SCAN single point, 146 runs: from 7 s (16 atoms, 2×2×2 k-mesh) to 33 s (32 atoms, 12 k-points) on 4 vCPUs (AMD EPYC), summing to 43 min.", "r²SCAN single point, 8 runs: from 10 s (28 atoms, 18 k-points) to 20 s (32 atoms, 24 k-points) on 16 vCPUs (AMD EPYC), summing to 1.9 min.", "r²SCAN DFPT permittivity and Born charges with their ground state (4 atoms, 196 k-points, 784-point k-mesh for the density and further k-points of its own for the field's response): 74 s on 4 vCPUs (AMD EPYC).", "phono3py and FourPhonon, phonon Boltzmann transport with three-phonon scattering and randomly sampled four-phonon processes, after a fit of force constants to given forces (4 atoms, 3,969 three-phonon q-points): 2.6 min on 16 vCPUs (Intel Xeon).", "Together these used 4.1 vCPU-hours."]}}